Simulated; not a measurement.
{"molecule": "TiF(OH)3", "what": "The cross section and rate for the ionisation of fluorotrihydroxotitanium by electrons, with its polarisability, in the gas", "formula": "H3FO3Ti", "ligands": {"OH": "hydroxo"}, "about": "Each species is calculated as one molecule in vacuum, in its lowest form found. Molecules are chosen to fill series, and some have never been made.", "series": ["The ions of MF(OH)3, in the gas", "The ions of Ti(OH)3X, in the gas", "The ions of TiF₄₋ₙ(OH)ₙ, in the gas", "The ions of TiF(OH)ₙ, in the gas"], "method": {"structure": "The lowest form found of the neutral, a singlet, from starts that the learned potential OrbMol-v2 proposed. It was relaxed in ωB97X-D3(BJ), in PySCF.", "cross_section": "The binary-encounter-Bethe (BEB) model of Kim and Rudd (Phys. Rev. A 50, 3954), a formula with no fitted constant, on the binding and kinetic energies of Hartree–Fock orbitals from PySCF 2.15.1. Those are in def2-TZVP. The level with the largest share (98%) of the orbital that ωB97X-D3(BJ)'s ion lacks is moved to ωB97M-V's vertical ionisation energy, as is any that lies above that, and the others keep Hartree–Fock's energies, which are often too deep. The rates depend strongly on those levels, so they're rougher than the peak. It's the total over all the ions that a collision gives, but leaves out excitation followed by autoionisation. Orbitals of like energies are listed together. Atoms beyond Ne have that basis uncontracted, and SBKJC core potentials, after Huo and Kim (Chem. Phys. Lett. 319, 576). Ionisation from those cores is left out.", "on_G₀W₀'s_levels": "The same sum, on ωB97X-D3(BJ)'s orbitals in that basis, with their binding energies from PySCF's G₀W₀ (density-fitted, by analytic continuation), and with no level moved. Each estimates a band of the photoelectron spectrum, without spin–orbit coupling, though beyond about 20 eV a real band often breaks up into satellites. Levels that DFT puts deeper than 40 eV only keep DFT's energies, and are marked so. A level's make-up is Löwdin's, in the free atoms' orbitals.", "dipole_and_polarisability": "ωB97M-V without its VV10 term, in PySCF, with all electrons in x2c-TZVPPall and diffuse functions. The polarisability is the electronic part alone, from the dipole in small static fields."}, "checks_against_measurements": ["On 1 measured peak cross section of a transition metal's compound, BEB on Hartree–Fock's levels is off by 0.30 Å² (2.0%), but that is too few to judge. BEB on G₀W₀'s levels is off by 9.7%.", "The rates, and the cross sections away from the peak, aren't checked.", "On 23 measured first photoelectron bands of transition metals' compounds (mostly closed shells), G₀W₀ is off by a mean of 0.25 eV (2.6%) and at most 0.7 eV, which passes the limit of 5% that was set beforehand. Their deeper levels aren't checked.", "On 16 measured polarisabilities (of hydrides, halides, three metallocenes and OsO4), ωB97M-V is off by a mean of 0.31 Å³ (3.6%), which passes the limit of 6% that was set beforehand, as do its trends. It had no case like this one, so this counts as unchecked."], "vertical_ionisation_energy_eV": {"ωB97M-V": 12.08, "PBE0-D3(BJ)": 11.68, "r²SCAN-D4": 11.33, "B2GP-PLYP-D3(BJ)": 12.05, "CCSD(T)": 12.13}, "Hartree–Fock_orbitals_[binding_eV,kinetic_eV,electrons]": [[14.0, 61.8, 2, "moved to the ionisation energy"], [14.1, 61.9, 4], [14.5, 57.3, 2], [15.0, 60.8, 4], [17.1, 78.3, 4], [17.7, 84.9, 2], [19.0, 56.2, 6], [35.8, 75.5, 6], [41.3, 107.4, 2], [53.9, 66.1, 6], [84.2, 37.7, 2], [559.6, 794.4, 6], [714.4, 1013.4, 2]], "BEB_cross_section_Å²": {"15 eV": 0.252, "20 eV": 1.66, "30 eV": 4.48, "50 eV": 7.31, "70 eV": 8.45, "100 eV": 8.91, "200 eV": 7.95, "500 eV": 5.13, "1000 eV": 3.23}, "its_peak": {"eV": 104, "Å²": 8.91}, "BEB_rate_coefficient_for_Maxwellian_electrons_m³_per_s": {"kT = 2 eV": {"value": 4.6e-17, "with_the_methods'_highest_and_lowest_ionisation_energies": [4.5e-17, 5.8e-17]}, "kT = 3 eV": {"value": 6.2e-16, "with_the_methods'_highest_and_lowest_ionisation_energies": [6.1e-16, 7e-16]}, "kT = 5 eV": {"value": 6e-15, "with_the_methods'_highest_and_lowest_ionisation_energies": [6e-15, 6.4e-15]}, "kT = 10 eV": {"value": 4.3e-14, "with_the_methods'_highest_and_lowest_ionisation_energies": [4.2e-14, 4.4e-14]}}, "on_G₀W₀'s_levels": {"G₀W₀_levels_[binding_eV,kinetic_eV,electrons,make-up]": [[12.3, 65.7, 6, "87% O 2p"], [12.7, 59.1, 2, "91% O 2p"], [13.1, 63.8, 4, "80% O 2p"], [14.6, 77.0, 4, "75% F 2p"], [15.1, 86.7, 2, "84% F 2p"], [17.2, 59.1, 6, "70% O 2p"], [30.8, 76.2, 6, "74% O 2s"], [35.0, 109.0, 2, "90% F 2s"], [46.0, 64.9, 6, "96% Ti 3p", "DFT's"], [71.2, 37.0, 2, "97% Ti 3s", "DFT's"], [523.2, 793.8, 6, "100% O 1s", "DFT's"], [672.8, 1012.9, 2, "100% F 1s", "DFT's"]], "BEB_cross_section_Å²": {"15 eV": 0.738, "20 eV": 2.8, "30 eV": 5.98, "50 eV": 9.15, "70 eV": 10.3, "100 eV": 10.7, "200 eV": 9.39, "500 eV": 5.98, "1000 eV": 3.75}, "its_peak": {"eV": 98, "Å²": 10.7}, "BEB_rate_coefficient_for_Maxwellian_electrons_m³_per_s": {"kT = 2 eV": 9.8e-17, "kT = 3 eV": 1.1e-15, "kT = 5 eV": 9.5e-15, "kT = 10 eV": 5.9e-14}, "agreement": "Its first level, at 12.19 eV, is 1% above ωB97M-V's vertical ionisation energy. Its peak is 20% above that on Hartree–Fock's levels, and its rate at kT = 3 eV is 84% above theirs."}, "in_ωB97M-V": {"dipole_moment_D": 3.46, "mean_polarisability_Å³": 7.18}, "atoms_in_ωB97X-D3(BJ)_Å": "Ti 0.000 0.000 0.000; F 0.589 -0.382 1.630; O -1.770 0.269 0.053; H -2.506 -0.177 -0.371; O 0.809 1.482 -0.600; H 0.473 2.340 -0.863; O 0.364 -1.366 -1.101; H 0.914 -1.435 -1.883", "run_times": ["ωB97X-D3(BJ) relaxations of a neutral species, with its vibrations, and its single points in four functionals and with spin–orbit coupling, and its ions at that structure, its Hartree–Fock orbitals and its dipole in small fields, in PySCF (8 atoms): 858 s on 4 vCPUs (AMD EPYC).", "ωB97X-D3(BJ) single points of a neutral and its cation, with the neutral's Hartree–Fock orbitals and G0W0 levels, in PySCF (8 atoms): 79 s on 4 vCPUs (Intel Xeon)."]}